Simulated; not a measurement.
{"formula": "Ca(SCN)2", "space_group": "C2/c", "property": "point defect", "of": {"defect": "Fe on Ca's site"}, "method": {"name": "r²SCAN supercell at one k-point, searched from several starting structures in PBEsol, corrected for its size, and set against HSE06's band edges", "program": "VASP 6.6.1, with our DFT code for the band edges and the permittivity, and pydefect 0.10.1 for the correction", "known_error": "Twenty-nine levels of Ti to Cu, nearly all in tetrahedral semiconductors, were 0.2 eV from measured ones on average, but both in gaps of over 3.5 eV were 0.8 too high; formation energies were 0.5 eV off for Schottky and Frenkel pairs, nearly all in halides, and a like calculation of neutral oxygen vacancies was 0.8 eV off."}, "notes": ["Charges from +4 to −4 were calculated, in a supercell of 56 atoms whose images lie 10.1 Å apart. There, at one mean-value k-point, away from Γ, VASP relaxed 53 defect structures with PBEsol, and then, with r²SCAN, the best at each charge that the defect held. A relaxation stops, often at its first step in the second functional, once it is predicted to gain under 4 meV more in the first or 8 meV in the second, and that gain is counted. One that runs out of steps may have up to 50 meV left. The size correction (after Kumagai and Oba) uses a static permittivity of 5.7 to 8.6 by axis.", "The remaining notes are on the crystal's structure and ground state.", "The gap in r²SCAN is typically 20 to 30% too narrow, by our tests."], "caution": "Some of these results are doubtful; see the notes after them.", "values": {"stable_charges": null, "transition_levels": null, "formation_energy_with_fermi_level_at_valence_band_top_eV": null, "formation_energy_with_fermi_level_in_mid_gap_eV": null}, "structure": {"cell": {"a": 9.754, "b": 6.404, "c": 7.761, "beta": 90.29}, "sites": [["Ca", "4e", 0, 0.0883, 0.25], ["C", "8f", 0.1162, 0.3599, 0.8979], ["N", "8f", 0.0566, 0.2128, 0.95], ["S", "8f", 0.2006, 0.4426, 0.3233]], "relaxed_in": "r²SCAN", "starting_structure": "a measured one from the Crystallography Open Database"}, "ground_state": {"method": "r²SCAN", "program": "our DFT code", "energy_above_hull_meV_per_atom": 193, "magnetic_order": "none"}, "notes_on_the_results": {"notes": ["The band edges are HSE06's, by our DFT code, 4.6 eV apart. Aligned by the mean electrostatic potential, HSE06's valence-band top lies 0.38 eV below r²SCAN's, and its conduction-band bottom 0.37 eV above r²SCAN's, whose gap is 3.84 eV with the supercell's settings. Unless it is said below, a deep level stays put while those edges move, so its depth changes by that edge's shift.", "The defect's levels aren't settled, since at a charge of +4 the whole cell rearranged.", "The study goes on without counting those runs of the defect, so none of the numbers below is settled. As the Fermi level rises through the gap, the defect's charge goes from +1 to 0, then −1, then −3, then −4. (+1/0) lies 0.83 eV above the valence-band top and 3.77 eV below the conduction-band bottom. (0/−1) lies 2.80 eV above the valence-band top and 1.80 eV below the conduction-band bottom. (−1/−3) lies 4.18 eV above the valence-band top and 0.42 eV below the conduction-band bottom. It takes more than one electron at once (negative U), and there the charge −2 lies 0.28 eV higher. (−3/−4) lies 4.56 eV above the valence-band top and 0.04 eV below the conduction-band bottom.", "At a charge of 0, with four unpaired electrons and 92% of the atoms' spin on one Fe, it has 2 N at 2.02 to 2.13 Å and 3 S at 2.43 to 2.49 Å, where Ca had 4 N at 2.53 Å and 4 S at 3.05 to 3.12 Å (of which 2 N are now 4.13 to 4.35 Å away and 2 S are now 4.39 to 4.48 Å away), and lies 1.9 Å off the site. At a charge of −1, with three unpaired electrons and 96% of the atoms' spin on one Fe, it has 2 N at 2.04 to 2.17 Å and 3 S at 2.38 to 2.53 Å, where Ca had 4 N at 2.53 Å and 4 S at 3.05 to 3.12 Å (of which 2 N are now 4.28 to 4.49 Å away and 2 S are now 4.50 to 4.59 Å away), and lies 2.0 Å off the site. At a charge of +1, with five unpaired electrons and 82% of the atoms' spin on one Fe, it has 2 N at 1.95 to 2.00 Å and 3 S at 2.43 to 2.50 Å, where Ca had 4 N at 2.53 Å and 4 S at 3.05 to 3.12 Å (of which 2 N are now 4.14 to 4.43 Å away and 2 S are now 4.35 to 4.43 Å away), and lies 1.9 Å off the site. At a charge of −3, with one unpaired electron and 81% of the atoms' spin on one Fe, it has 3 C at 1.83 to 1.98 Å, 2 S at 2.22 to 2.25 Å and 1 N at 2.53 Å, where Ca had 4 N at 2.53 Å and 4 S at 3.05 to 3.12 Å (of which 3 N are now 3.84 to 5.19 Å away and 2 S are now 4.33 to 4.82 Å away), and lies 2.4 Å off the site. At a charge of −4, it has 3 C at 1.78 to 1.95 Å, 2 S at 2.24 Å and 1 N at 2.39 Å, where Ca had 4 N at 2.53 Å and 4 S at 3.05 to 3.12 Å (of which 3 N are now 3.68 to 5.00 Å away and 2 S are now 4.41 to 4.77 Å away), and lies 2.3 Å off the site.", "Formation energy, not settled: 2.24 eV with the Fermi level in mid-gap (1.41 eV at the valence-band top and −0.43 eV at the conduction-band bottom), with chemical potentials, counted from the elements at 0 K, of −1.55 eV for Fe and −4.92 eV for Ca, in equilibrium with elemental S, solid CaS from the Materials Project and solid FeS₂ from the Materials Project. By these energies the crystal can't form from N₂ at 1000 K and 1 bar (−1.03 eV for N), so, of the growths that its competing phases allow, the one that needs the least of that gas is taken, whether or not it is the best. Where the energy is below zero, the defect would form until it had moved the Fermi level. These energies put the crystal 188 meV per atom above its competing phases of other formulas, so it is taken as level with them, which narrows the chemical potentials' range or fixes them.", "At a charge of −1 the defect can capture a hole from the valence-band top, which frees 2.80 eV. Its luminescence isn't settled, since its levels aren't, so these numbers are only for information. The atoms then move, by 2.0 amu^½ Å in mass-weighted distance, and give 0.46 eV to phonons, so the emission peaks at 2.34 eV. Of that relaxation, 0.27 eV is the correction for the cell's size, mostly for the ions' polarisation beyond it. The motion and its forces are only those within the cell. By the forces that set off that motion, the phonons' mean energy is 73 meV, and so the Huang–Rhys factor is 6.2. That makes the band 0.43 eV wide at half its height in the cold, and 0.46 eV at 300 K. The two states' parabolas cross 3.0 eV up, which is the classical barrier to capture without light. Any error in HSE06's gap passes into these energies.", "At a charge of +4, +2 and −4 at least one starting structure didn't settle, or rearranged the whole cell, and is left out. Where Fe has a partly filled d or f shell, its levels are less sure, since r²SCAN misplaces such a shell. That near the conduction-band bottom, and at so high a charge, (−3/−4) may not lie in the gap at all, given the error of the correction for the cell's size.", "These further numbers aren't settled. Another state at a charge of +4 isn't counted, since the whole cell rearranged. If it is counted, then by r²SCAN's own states, at +4, +3, +2, +1, 0, −1, −2, −3 and −4, the uncounted state at a charge of +4 misses being stable by 3.16 eV.", "At a charge of −1, −3 and −4 it has moved so far that it is really an interstitial beside a vacancy. An electron that might trap itself beside it wasn't sought. Only the nearest neighbours are listed, so longer bonds may be left out."]}, "run_times": {"this_property": ["Our DFT code, r²SCAN single point (14 atoms, 48 k-points): 9 s on 4 vCPUs (Intel Xeon Platinum 8488C).", "Our DFT code, HSE06 single point with band energies (14 atoms, 24 k-points, bands at 7 k-points): 73 s on 16 vCPUs (AMD EPYC).", "Our DFT code, r²SCAN single point with band energies (14 atoms, 75 k-points, bands at 4 k-points): 12 s on 4 vCPUs (AMD EPYC).", "Our DFT code, r²SCAN DFPT Γ-point phonons, permittivity and Born charges with their ground state (14 atoms, 48 k-points, further k-points of its own for the field's response): 26 s on 16 vCPUs (AMD EPYC).", "pydefect, finite-size charge corrections, 62 runs: 1 to 4 s each on 4 vCPUs, summing to 2.6 min.", "Its runs, timed or not, include those on the perfect crystal, and any on an element, but not those behind its hull of competing phases."]}}